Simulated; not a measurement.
{"material": "amorphous Hf₂Si₂O₅N₂", "defect": "F in place of O", "method": "These results are calculated by density functional theory, in the hybrid HSE06 unless a key names another functional. The film is modelled by 6 periodic cells, with no surface, which were chosen from 12 for a low energy, a wide gap and few dangling bonds. First the learned potential PET-MAD-S 1.6 quenched them from the melt at about 70 K/ps, with springs to keep hot anions from pairing. r²SCAN then aged each by keeping whichever of over 100 local disturbances lowered it, and r²SCAN+rVV10 relaxed it to zero stress. Plain r²SCAN then relaxed its atoms once more. Each site is a random O atom of a cell. The film only relaxes about the defect, and isn't melted or annealed with it, so an impurity that was there during growth may be bonded otherwise. Our plane-wave PAW DFT code relaxed each charge at fixed volume and spin, first in r²SCAN (500 eV) from distorted starts and from the neighbouring charges' structures, and then in HSE06 (450 eV) from the best of those, at Γ. Spin–orbit coupling and zero-point motion are left out. Charged cells have Kumagai and Oba's correction, and vertical levels that of Gake et al., both in our own code, with the film's dielectric constants from perturbation theory in r²SCAN, at Γ in one to three of its cells.", "known_error": "In our tests, mostly on vacancies, H and main-group guests in oxides and nitrides, a site's thermodynamic level in HSE06 moved by 0.05 eV in VASP at the same structures (root mean square), by 0.2 in a cell four times as large, and by 0.2 with 60% more starts, which moved a mean of six sites by 0.1. Most hardly moved, and a few by 1 eV or more. Those starts moved HSE06's vertical levels by 0.4 eV, and formation energies in both HSE06 and r²SCAN by 0.2, apart from two sites in Si₃N₄. Where we compared them, HSE06's gaps of such cells lay from about 1.5 eV under measured ones (SiO₂ and AlN) to about 1 over (Nb₂O₅), so whether a level near an edge is in a real film's gap isn't settled.", "check_against_measurements": "We found no measured level of an identified defect in an amorphous nitride. In HSE06, eleven vertical levels in amorphous oxides were 0.9 eV from measured absorption, photoemission and detrapping energies (root mean square), which misses our bar of 0.6, though an absorption also has the attraction that these leave out. The error in a change was 1.2 eV, against 2.1 for predicting none. HSE06's thermodynamic levels in two silicate glasses failed against redox potentials in melts: under 80% of pairs were in order, and changes were worse than predicting none. A melt compensates each charge and these cells don't, and the errors follow the defect's charge, by about 1 eV for each unit.", "warnings": [], "definitions": "A level is the Fermi level at which two relaxed charges are equal in energy, whatever barrier lies between them. A vertical level keeps the atoms of its first charge, and has no attraction between electron and hole. Each method's edges are its own highest filled and lowest empty levels of the same cell with nothing added. They can be tail states, and they and the film's own traps can lie on the miscoordinated atoms that a fast quench leaves. U is the level at which a charge gains an electron less that at which it loses one. It is given only at sites where every carrier is on or beside the defect, so its mean needn't be the difference of the mean levels. A carrier counts as spread if under about half of it lies in a sphere of 15 atoms' volume. So small a cell can't hold a shallow, hydrogen-like state. A state with no unpaired electron is spin-restricted. Each method has its own state of each charge, which is the lowest that it found, except that one with a spread carrier has to be 0.7 eV lower to count, and one with a carrier trapped elsewhere 0.5 eV. Charges that weren't tried can be lower, as the film itself can trap further carriers. A bond is any contact within 0.45 Å of the covalent radii's sum that no third atom bridges at over 80°. Formation energies have the Fermi level at the method's own valence edge, and exchange atoms with F₂ molecules and O₂ molecules. They leave out what the glass itself gained, where undoing the defect shows a gain. An atom's spin or share is that in its Voronoi cell.", "charges_tried": ["+1", "0", "−1"], "site": "6 of 6", "place_angstrom": [3.55, 10.05, 10.79], "bonds_of_the_O_that_was_there_in_r2scan": "Si at 1.67, Hf at 2.05, Hf at 2.29 Å", "the_host_cells_atoms_by_number_of_bonds_in_r2scan": {"Hf": {"5": 5, "6": 11, "7": 4}, "N": {"3": 12, "4": 8}, "O": {"2": 18, "3": 31, "4": 1}, "Si": {"4": 18, "5": 2}}, "structure_before_relaxing_made_from_the_r2scan_host": {"lattice_angstrom": [[11.024, -0.077, -0.093], [-0.079, 11.324, 0.432], [-0.09, 0.417, 10.899]], "positions_angstrom": {"Hf1": [6.09, 1.53, 8.98], "Hf2": [8.43, 10.49, 3.09], "Hf3": [1.58, 3.59, 2.9], "Hf4": [5.06, 10.51, 1.46], "Hf5": [4.3, 9.34, 9.01], "Hf6": [10.62, 0.95, 1.78], "Hf7": [9.83, 2.17, 5.11], "Hf8": [8.04, 10.81, 10.85], "Hf9": [10.64, 4.67, 10.72], "Hf10": [9.04, 4.27, 2.69], "Hf11": [8.97, 3.08, 8.25], "Hf12": [4.2, 6.08, 1.06], "Hf13": [1.22, 7.35, 8.74], "Hf14": [5.39, 2.86, 1.69], "Hf15": [4.66, 0.62, 5.71], "Hf16": [7.58, 7.58, 1.77], "Hf17": [5.88, 6.02, 4.32], "Hf18": [6.83, 9.03, 6.54], "Hf19": [0.62, 0.16, 7.28], "Hf20": [3.32, 4.26, 9.53], "N21": [4.47, 4.18, 0.36], "N22": [9.35, 8.42, 0.52], "N23": [6.38, 4.64, 5.89], "N24": [2.34, 3.89, 4.8], "N25": [6.11, 8.58, 8.34], "N26": [2.77, 8.55, 7.94], "N27": [10.35, 4.59, 8.78], "N28": [3.22, 1.87, 6.71], "N29": [10.28, 10.21, 2.36], "N30": [0.1, 7.03, 10.56], "N31": [4.55, 11.36, 8.29], "N32": [3.53, 11.46, 4.35], "N33": [8.59, 0.63, 0.89], "N34": [2.95, 11.33, 1.57], "N35": [6.99, 7.4, 5.27], "N36": [7.08, 9.57, 1.71], "N37": [0.62, 6.29, 7.1], "N38": [1.99, 0.59, 9.16], "N39": [8.11, 6.02, 3.23], "N40": [8.09, 1.12, 8.86], "O41": [8.86, 3.36, 10.31], "O42": [8.59, 8.53, 3.56], "O43": [5.82, 3.94, 3.45], "O44": [9.76, 11.42, 6.86], "O45": [5.31, 10.02, 5.45], "O46": [4.89, 7.45, 10.23], "O47": [0.99, 9.53, 0.45], "O48": [0.25, 1.16, 10.98], "O49": [2.34, 5.95, 9.48], "O50": [0.98, 5.07, 1.56], "O51": [7.14, -0.26, 6.49], "O52": [7.63, 3.17, 1.69], "O53": [4.08, 6.22, 5.09], "O54": [8.42, 1.95, 6.56], "O55": [4.57, 9.25, 2.95], "O56": [1.57, 3.82, 7.44], "O57": [10.68, 3.61, 3.78], "O58": [8.69, 10.21, 8.87], "O59": [9.91, 6.76, 5.06], "O60": [10.83, 1.75, 8.39], "O61": [9.41, 0.84, 3.57], "O62": [9.27, 7.57, 8.9], "O63": [6.63, 5.94, 8.47], "O64": [1.45, 6.4, 4.51], "O65": [0.75, 8.58, 5.9], "O66": [3.11, 8.83, 5.13], "O67": [4.48, 4.62, 7.97], "O68": [5.93, 1.95, 5.16], "O69": [1.47, 3.31, 10.19], "O70": [11.08, 9.4, 8.26], "O71": [7.42, 7.37, 10.6], "O72": [0.76, 1.85, 5.85], "O73": [6.83, 3.38, 8.17], "O74": [10.47, 2.99, 1.45], "O75": [3.44, 2.48, 2.37], "O76": [6.36, 2.54, 10.73], "O77": [8.83, 8.86, 6.69], "O78": [1.34, 1.47, 2.88], "O79": [6.04, 11.15, 10.55], "O80": [9.16, 5.91, 11.56], "O81": [8.17, 3.26, 4.29], "O82": [10.08, 3.82, 6.45], "O83": [5.72, 6.71, 2.21], "O84": [4.07, 2.23, 9.29], "O85": [0.35, 7.68, 2.18], "O86": [5.6, 0.86, 1.91], "O87": [3.16, 5.25, 2.84], "O88": [2.58, 7.16, 0.89], "O89": [2.0, 10.73, 6.64], "Si90": [8.4, 0.37, 7.3], "Si91": [9.38, 7.33, 10.55], "Si92": [3.4, 1.16, 8.24], "Si93": [4.08, 9.84, 4.34], "Si94": [0.16, 4.71, 7.44], "Si95": [0.42, 7.02, 5.6], "Si96": [2.19, 9.13, 6.43], "Si97": [6.04, 4.7, 7.55], "Si98": [2.03, 2.91, 6.14], "Si99": [2.28, 10.51, 0.27], "Si100": [2.82, 5.51, 4.44], "Si101": [0.88, 1.87, 9.71], "Si102": [1.08, 6.67, 1.13], "Si103": [9.5, 8.98, 8.13], "Si104": [6.31, 7.25, 9.37], "Si105": [10.78, 8.97, 1.37], "Si106": [2.92, 0.9, 2.57], "Si107": [7.98, 2.14, 0.44], "Si108": [8.48, 7.16, 4.46], "Si109": [6.6, 3.36, 4.82], "F110": [3.55, 10.05, 10.79]}}, "gap_in_hse06_ev": 4.27, "gap_in_r2scan_ev": 3.34, "levels": [{"charges": "+1/0", "above_valence_edge_in_hse06_ev": 3.84, "below_conduction_edge_in_hse06_ev": 0.44, "above_valence_edge_in_r2scan_ev": 3.14, "notes_on_hse06": ["Here a carrier lies mainly on the film's atoms beyond the defect's first neighbours at charge 0, in a trap that the film has anyway or that the defect made."]}, {"charges": "0/−1", "above_valence_edge_in_hse06_ev": 4.07, "below_conduction_edge_in_hse06_ev": 0.21, "above_valence_edge_in_r2scan_ev": 3.39, "notes_on_hse06": ["Here a carrier lies mainly on the film's atoms beyond the defect's first neighbours at charge 0 and −1, in a trap that the film has anyway or that the defect made."]}], "states_in_hse06": [{"charge": "+1", "unpaired_electrons": 0, "lowest_of_the_charges_tried_at_fermi_levels": "below 3.84 eV", "formation_energy_in_hse06_ev": -2.76, "formation_energy_in_r2scan_ev": -2.17, "correction_included_in_hse06_ev": 0.07, "bonds_of_the_added_F": "Hf at 2.02, Hf at 2.08 Å", "unpaired_electrons_tried_in_either_method": [0], "starts": {"HSE06": 1, "r²SCAN": 10}, "largest_force_ev_per_angstrom": 0.021, "relaxed_positions_of_atoms_that_moved_over_0.15_angstrom": {"Hf2": [7.52, 10.75, 3.14], "Hf4": [4.89, 10.38, 1.43], "Hf5": [4.46, 9.43, 9.09], "Hf6": [10.45, 0.84, 1.99], "Hf8": [7.92, 10.74, 10.79], "N26": [2.86, 8.61, 8.14], "N28": [3.34, 2.05, 6.62], "N29": [11.1, 10.25, 2.27], "N34": [2.87, 11.19, 1.69], "N35": [7.11, 7.47, 5.21], "N36": [6.87, 9.51, 1.61], "N38": [1.84, 0.81, 8.75], "N39": [8.31, 6.15, 3.26], "O42": [8.5, 8.82, 3.44], "O45": [6.12, 10.21, 4.66], "O47": [0.98, 9.35, 0.32], "O48": [0.49, 1.11, 11.02], "O53": [4.12, 6.24, 4.93], "O55": [4.4, 9.14, 2.97], "O59": [10.14, 7.32, 4.93], "O60": [10.59, 1.78, 8.53], "O61": [9.22, 0.72, 3.57], "O65": [1.51, 8.51, 5.67], "O66": [4.13, 9.3, 5.83], "O70": [11.09, 9.34, 8.07], "O74": [10.51, 2.83, 1.39], "O75": [3.52, 2.34, 2.35], "O76": [6.33, 2.4, 10.84], "O79": [5.86, 11.06, 10.49], "O85": [0.32, 7.53, 2.18], "O86": [5.87, 0.56, 2.04], "Si92": [3.33, 1.26, 8.15], "Si93": [4.49, 9.94, 4.33], "Si95": [0.63, 7.14, 5.52], "Si96": [2.61, 9.23, 6.58], "Si99": [1.34, 10.69, 1.19], "Si108": [8.62, 7.43, 4.39], "F110": [3.72, 9.66, 10.96]}}, {"charge": "0", "unpaired_electrons": 1, "carriers": "some trapped elsewhere in the film", "lowest_of_the_charges_tried_at_fermi_levels": "above 3.84 eV and below 4.07 eV", "formation_energy_in_hse06_ev": 1.08, "formation_energy_in_r2scan_ev": 0.97, "bonds_of_the_added_F": "Hf at 2.02, Hf at 2.08 Å", "atoms_with_most_spin": [{"atom": "Hf1", "spin": 0.37, "from_the_added_atom_angstrom": 4.2, "bonds": "N at 2.06, O at 2.12, O at 2.14, O at 2.18, O at 2.20, N at 2.33 Å"}, {"atom": "Hf15", "spin": 0.26, "from_the_added_atom_angstrom": 5.4, "bonds": "O at 1.96, N at 2.08, N at 2.20, N at 2.25, O at 2.42, O at 2.75 Å"}], "other_minima": [{"uncorrected_energy_over_this_in_hse06_ev": 0.09, "unpaired_electrons": 1}, {"uncorrected_energy_over_this_in_hse06_ev": 0.25, "unpaired_electrons": 1}], "unpaired_electrons_tried_in_either_method": [1], "starts": {"HSE06": 4, "r²SCAN": 18}, "largest_force_ev_per_angstrom": 0.032, "relaxed_positions_of_atoms_that_moved_over_0.15_angstrom": {"Hf1": [5.96, 1.55, 8.9], "Hf2": [7.5, 10.81, 3.15], "Hf4": [4.89, 10.41, 1.44], "Hf6": [10.44, 0.86, 1.99], "Hf8": [7.88, 10.79, 10.79], "Hf15": [4.89, 0.78, 5.88], "N26": [2.82, 8.57, 8.12], "N28": [3.34, 1.97, 6.6], "N29": [11.08, 10.26, 2.29], "N32": [3.69, 11.5, 4.46], "N34": [2.86, 11.2, 1.75], "N36": [6.86, 9.56, 1.63], "N38": [1.82, 0.79, 8.75], "N39": [8.31, 6.19, 3.24], "O42": [8.48, 8.86, 3.47], "O43": [5.93, 4.07, 3.37], "O45": [6.11, 10.27, 4.72], "O47": [0.99, 9.36, 0.35], "O48": [0.5, 1.11, 11.04], "O51": [6.98, -0.21, 6.59], "O55": [4.42, 9.2, 3.01], "O59": [10.12, 7.33, 4.95], "O60": [10.58, 1.78, 8.54], "O61": [9.21, 0.75, 3.58], "O64": [1.42, 6.23, 4.41], "O65": [1.53, 8.45, 5.62], "O66": [4.12, 9.28, 5.83], "O68": [6.07, 1.94, 4.84], "O70": [11.04, 9.31, 8.09], "O74": [10.58, 2.84, 1.4], "O75": [3.52, 2.35, 2.35], "O79": [5.86, 11.1, 10.51], "O86": [5.88, 0.6, 2.04], "Si92": [3.31, 1.22, 8.13], "Si93": [4.47, 10.01, 4.37], "Si95": [0.62, 7.12, 5.5], "Si96": [2.59, 9.21, 6.57], "Si99": [1.34, 10.7, 1.23], "Si106": [2.94, 0.85, 2.73], "Si108": [8.6, 7.46, 4.39], "F110": [3.72, 9.65, 11.0]}}, {"charge": "−1", "unpaired_electrons": 0, "carriers": "some trapped elsewhere in the film", "lowest_of_the_charges_tried_at_fermi_levels": "above 4.07 eV", "formation_energy_in_hse06_ev": 5.15, "formation_energy_in_r2scan_ev": 4.36, "correction_included_in_hse06_ev": 0.24, "bonds_of_the_added_F": "Hf at 2.05, Hf at 2.18 Å", "shortest_new_or_shortened_unbridged_contacts_between_the_films_cations": ["Hf2–Hf18 at 3.46 Å"], "trapped_pairs": [{"what": "a pair of electrons", "mainly_on": [{"atom": "Hf2", "share": 0.48, "from_the_added_atom_angstrom": 5.4, "bonds": "O at 1.99, N at 2.10, O at 2.14, N at 2.73, Hf at 3.46 Å"}, {"atom": "Hf18", "share": 0.12, "from_the_added_atom_angstrom": 5.4, "bonds": "O at 2.00, N at 2.07, O at 2.09, N at 2.12, O at 2.14, Hf at 3.46 Å"}]}], "other_minima": [{"uncorrected_energy_over_this_in_hse06_ev": 0.05, "unpaired_electrons": 2}], "unpaired_electrons_tried_in_either_method": [0, 2], "starts": {"HSE06": 2, "r²SCAN": 25}, "largest_force_ev_per_angstrom": 0.026, "relaxed_positions_of_atoms_that_moved_over_0.15_angstrom": {"Hf2": [8.16, 10.35, 3.39], "Hf6": [10.45, 0.85, 1.91], "Hf15": [4.85, 0.61, 5.75], "Hf18": [6.87, 9.12, 6.36], "N28": [3.41, 1.94, 6.56], "N29": [11.11, 10.23, 2.28], "N34": [2.9, 11.15, 1.77], "N35": [7.06, 7.46, 5.13], "N38": [1.9, 0.83, 8.77], "O42": [8.88, 8.5, 3.45], "O45": [5.01, 9.86, 5.78], "O47": [1.03, 9.33, 0.36], "O48": [0.58, 1.1, 11.05], "O51": [7.0, -0.17, 6.56], "O55": [4.62, 9.22, 3.13], "O60": [10.62, 1.77, 8.6], "O61": [9.4, 0.7, 3.64], "O65": [0.65, 8.51, 6.02], "O66": [2.87, 8.83, 5.04], "O68": [6.03, 1.94, 5.01], "O79": [6.01, 11.21, 10.69], "O85": [0.31, 7.51, 2.18], "Si92": [3.38, 1.25, 8.12], "Si99": [1.39, 10.66, 1.24], "Si105": [10.84, 8.82, 1.39], "F110": [3.94, 9.74, 10.9]}}]}